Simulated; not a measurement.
{"formula": "K2ReO3", "space_group": "P6_3/mcm", "property": "spin–orbit splittings at the band edges", "method": {"name": "r²SCAN with spin–orbit coupling", "program": "dft", "known_error": "In our tests on 11 semiconductors with no atom heavier than tellurium, r²SCAN's split-off energies were typically 5% under the measured ones (in Carrier and Wei, arXiv:cond-mat/0403409), while its gaps are usually too narrow, and its spin splittings have had only one test against measurement (Sakano et al., arXiv:1205.3005)."}, "notes": ["The bands, and so the gap, were made self-consistent with spin–orbit coupling, with no atom moved.", "The crystal has an inversion, which with time reversal keeps every level twofold, so no band's spins are split.", "The remaining notes are on the crystal's structure and ground state.", "The gap in r²SCAN is typically 20 to 30% too narrow, by our tests.", "With spin–orbit coupling a gap in r²SCAN is usually too narrow, so it needn't be nearer the real one than the gap without."], "caution": "Some of these results are doubtful; see the notes after them.", "structure": {"cell": {"a": 6.09, "c": 13.394}, "sites": [["K", "4c", "1/3", "2/3", 0.25], ["K", "4d", "1/3", "2/3", 0], ["Re", "4e", 0, 0, 0.1628], ["O", "12k", 0.2879, 0, 0.1281]], "relaxed_in": "r²SCAN", "starting_structure": "a guess, made by putting other elements into another crystal's structure, and relaxing or resizing it with learned potentials"}, "values": {"r²SCAN_gap_without_the_coupling_eV": 2.59, "r²SCAN_gap_with_the_coupling_eV": 2.36, "valence_top_at": "M", "conduction_bottom_at": "Γ", "valence_spin_splitting_meV": 0, "valence_spin_splitting_coefficient_α_eV_Å": 0, "conduction_spin_splitting_meV": 0, "conduction_spin_splitting_coefficient_α_eV_Å": 0}, "ground_state": {"method": "r²SCAN", "program": "dft", "energy_above_hull_meV_per_atom": 0, "magnetic_order": "none"}, "notes_on_the_results": {"notes": ["Without the coupling, the conduction edge at Γ has three levels within 18 meV. With it, the second pair of levels there lies 35 meV higher than the first, and the third 133 meV higher. The closest fit to one threefold level has a split-off energy of 115 meV, with the reverse of the coupling's sign in p orbitals. That doesn't count as a value, since without the coupling another level lies only 65 meV beyond them, and may be among those pairs.", "Without the coupling, the valence edge isn't a threefold level that lies clear of the other bands, so it gets no split-off energy."]}, "run_times": {"this_property": ["r²SCAN+SOC single point with band energies (24 atoms, 32 k-points, with a search for the band edges over many further k-points): 19 s on 16 vCPUs (Intel Xeon)."]}}